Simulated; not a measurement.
{"formula": "C9H14Br4", "space_group": "P-1", "property": "electric field gradients and quadrupole couplings", "method": {"name": "r²SCAN+rVV10", "program": "dft", "known_error": "In our tests on 74 crystals, 83 quadrupole couplings of various elements lay typically 10% from the measured ones, and within 25% four times in five, though small ones can be far off."}, "notes": ["The gradients are for atoms at rest. Vzz is the tensor's principal value of largest size. A coupling is the size of eQVzz/h, for the isotope's tabulated quadrupole moment Q (Stone, IAEA, INDC(NDS)-0833, 2021). A site's number counts its element's sites in the structure's order.", "Our tests had no ²H. Where water or a CH₃, NH₃ or NH₄ group turns, a measured coupling is an average, and can be far smaller.", "The remaining notes are on the crystal's structure and ground state.", "In a crystal of molecules, the gap in r²SCAN+rVV10 was typically 35 to 45% narrower than by G₀W₀ in our tests."], "caution": "Some of these results are doubtful; see the notes after them.", "structure": {"cell": {"a": 7.52, "b": 8.862, "c": 9.389, "alpha": 88.62, "beta": 78.05, "gamma": 72.77}, "sites": [["C", "2i", 0.06, 0.4067, 0.1916], ["C", "2i", 0.0918, 0.1128, 0.1318], ["C", "2i", 0.1276, 0.2682, 0.0828], ["C", "2i", 0.1349, 0.3881, 0.3311], ["C", "2i", 0.1875, 0.8567, 0.26], ["C", "2i", 0.1982, 0.0261, 0.2476], ["C", "2i", 0.3533, 0.325, 0.3041], ["C", "2i", 0.4069, 0.0294, 0.223], ["C", "2i", 0.4393, 0.1482, 0.3228], ["H", "2i", 0.0611, 0.8663, 0.8292], ["H", "2i", 0.0617, 0.3038, -0.0107], ["H", "2i", 0.0702, 0.3134, 0.4056], ["H", "2i", 0.0881, 0.5048, 0.3856], ["H", "2i", 0.089, 0.509, 0.1357], ["H", "2i", 0.1339, 0.0345, 0.0343], ["H", "2i", 0.1224, 0.08, 0.3554], ["H", "2i", 0.2797, 0.2508, 0.0405], ["H", "2i", 0.3897, 0.1211, 0.436], ["H", "2i", 0.3997, 0.3873, 0.3818], ["H", "2i", 0.4158, 0.3586, 0.1965], ["H", "2i", 0.4066, 0.8745, 0.6918], ["H", "2i", 0.4566, 0.0512, 0.1087], ["H", "2i", 0.498, 0.9125, 0.2421], ["Br", "2i", 0.0767, 0.1513, 0.7069], ["Br", "2i", 0.2256, 0.5227, 0.7549], ["Br", "2i", 0.2884, 0.7565, 0.427], ["Br", "2i", 0.3287, 0.7264, 0.0822]], "relaxed_in": "r²SCAN+rVV10", "starting_structure": "a measured one from the Crystallography Open Database"}, "values": {"sites": {"C1": {"Vzz_1e21_V_per_m2": 4.97, "asymmetry": 0.09}, "C2": {"Vzz_1e21_V_per_m2": 1.08, "asymmetry": 0.67}, "C3": {"Vzz_1e21_V_per_m2": -0.78, "asymmetry": 0.92}, "C4": {"Vzz_1e21_V_per_m2": 0.93, "asymmetry": 0.91}, "C5": {"Vzz_1e21_V_per_m2": -3.29, "asymmetry": 0.06}, "C6": {"Vzz_1e21_V_per_m2": 1.75, "asymmetry": 0.31}, "C7": {"Vzz_1e21_V_per_m2": -0.65, "asymmetry": 0.99}, "C8": {"Vzz_1e21_V_per_m2": 1.1, "asymmetry": 0.57}, "C9": {"Vzz_1e21_V_per_m2": -0.63, "asymmetry": 0.91}, "H1": {"Vzz_1e21_V_per_m2": 2.72, "asymmetry": 0.04, "isotope": "2H", "quadrupole_coupling_size_MHz": 0.188, "highest_NQR_line_MHz": 0.143}, "H2": {"Vzz_1e21_V_per_m2": 2.76, "asymmetry": 0.05, "isotope": "2H", "quadrupole_coupling_size_MHz": 0.191, "highest_NQR_line_MHz": 0.145}, "H3": {"Vzz_1e21_V_per_m2": 2.75, "asymmetry": 0.01, "isotope": "2H", "quadrupole_coupling_size_MHz": 0.19, "highest_NQR_line_MHz": 0.143}, "H4": {"Vzz_1e21_V_per_m2": 2.74, "asymmetry": 0.03, "isotope": "2H", "quadrupole_coupling_size_MHz": 0.189, "highest_NQR_line_MHz": 0.143}, "H5": {"Vzz_1e21_V_per_m2": 2.69, "asymmetry": 0.02, "isotope": "2H", "quadrupole_coupling_size_MHz": 0.186, "highest_NQR_line_MHz": 0.14}, "H6": {"Vzz_1e21_V_per_m2": 2.68, "asymmetry": 0.04, "isotope": "2H", "quadrupole_coupling_size_MHz": 0.185, "highest_NQR_line_MHz": 0.141}, "H7": {"Vzz_1e21_V_per_m2": 2.62, "asymmetry": 0.04, "isotope": "2H", "quadrupole_coupling_size_MHz": 0.181, "highest_NQR_line_MHz": 0.137}, "H8": {"Vzz_1e21_V_per_m2": 2.69, "asymmetry": 0.04, "isotope": "2H", "quadrupole_coupling_size_MHz": 0.186, "highest_NQR_line_MHz": 0.141}, "H9": {"Vzz_1e21_V_per_m2": 2.7, "asymmetry": 0.03, "isotope": "2H", "quadrupole_coupling_size_MHz": 0.187, "highest_NQR_line_MHz": 0.141}, "H10": {"Vzz_1e21_V_per_m2": 2.72, "asymmetry": 0.04, "isotope": "2H", "quadrupole_coupling_size_MHz": 0.188, "highest_NQR_line_MHz": 0.143}, "H11": {"Vzz_1e21_V_per_m2": 2.74, "asymmetry": 0.03, "isotope": "2H", "quadrupole_coupling_size_MHz": 0.19, "highest_NQR_line_MHz": 0.144}, "H12": {"Vzz_1e21_V_per_m2": 2.72, "asymmetry": 0.04, "isotope": "2H", "quadrupole_coupling_size_MHz": 0.188, "highest_NQR_line_MHz": 0.142}, "H13": {"Vzz_1e21_V_per_m2": 2.75, "asymmetry": 0.03, "isotope": "2H", "quadrupole_coupling_size_MHz": 0.19, "highest_NQR_line_MHz": 0.144}, "H14": {"Vzz_1e21_V_per_m2": 2.7, "asymmetry": 0.06, "isotope": "2H", "quadrupole_coupling_size_MHz": 0.186, "highest_NQR_line_MHz": 0.142}, "Br1": {"Vzz_1e21_V_per_m2": 80.7, "asymmetry": 0.03, "Vzz_axis": "towards a neighbouring C", "isotope": "79Br", "quadrupole_coupling_size_MHz": 602, "highest_NQR_line_MHz": 301}, "Br2": {"Vzz_1e21_V_per_m2": 65.3, "asymmetry": 0.02, "Vzz_axis": "towards a neighbouring C", "isotope": "79Br", "quadrupole_coupling_size_MHz": 487, "highest_NQR_line_MHz": 244}, "Br3": {"Vzz_1e21_V_per_m2": 82.1, "asymmetry": 0.03, "Vzz_axis": "towards a neighbouring C", "isotope": "79Br", "quadrupole_coupling_size_MHz": 613, "highest_NQR_line_MHz": 306}, "Br4": {"Vzz_1e21_V_per_m2": 79.7, "asymmetry": 0.02, "Vzz_axis": "towards a neighbouring C", "isotope": "79Br", "quadrupole_coupling_size_MHz": 595, "highest_NQR_line_MHz": 298}}}, "ground_state": {"method": "r²SCAN+rVV10", "program": "dft", "energy_above_hull_meV_per_atom": 89, "magnetic_order": "none"}, "notes_on_the_results": {"notes": ["By Löwdin's projections, Br1's p orbital along the axis of Vzz holds 1.17 electrons, and the two across it 1.94 each on average; Br3's p orbital along the axis of Vzz holds 1.16 electrons, and the two across it 1.95 each on average; Br4's p orbital along the axis of Vzz holds 1.18 electrons, and the two across it 1.94 each on average. These counts move charge from anions to cations, so they compare only between sites with like neighbours, and to about 0.03 electron. In our tests such counts followed large changes of a gradient, but not always those of about 10%.", "Where the asymmetry is near 1, Vzz's sign and axis say little."]}, "run_times": {"this_property": ["r²SCAN+rVV10 single point with electric field gradients (54 atoms, 75 k-points): 27 s on 16 vCPUs (Intel Xeon).", "r²SCAN+rVV10 single point (54 atoms, 75 k-points): 36 s on 16 vCPUs (Intel Xeon).", "Together these used 17 vCPU-minutes."]}}